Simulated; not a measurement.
{"material": "amorphous Sn₃₅In₂₆Ga₂₄Si₁₅ oxide", "nominal_atomic_percent": {"Ga": 8.73, "In": 9.45, "O": 63.64, "Si": 5.45, "Sn": 12.73}, "how_its_cells_were_made": "The learned potential PET-MAD-S 1.6 cooled 6 melts of about 100 atoms (starting temperature 3500 to 4000 K) at 76 to 89 K/ps, with its pressure corrected to DFT's, to 45% of their starting temperature, and then to 300 K in a few ps. VASP, in r²SCAN+rVV10 without spin, then relaxed each glass's atoms and volume at 0 K. Springs kept the hot anions from pairing. So fast a quench leaves more disorder than a real glass has, and the composition may really crystallise or unmix.", "cell": "Number 4 of 6. One cell's values scatter about the glass's.", "atoms_in_the_cell": {"Ga": 9, "In": 9, "O": 65, "Si": 6, "Sn": 13}, "structure": {"method": "A learned potential's quench, last relaxed in r²SCAN+rVV10 by our DFT code.", "cubic_cell_side_angstrom": 10.784, "positions_angstrom": {"Ga": [[1.78, 6.5, 7.26], [1.72, 9.65, 6.76], [7.49, 5.24, 1.2], [4.21, 5.97, 4.77], [5.86, 3.65, 10.3], [2.97, 3.16, 5.0], [9.72, 8.06, 7.35], [7.76, 0.93, 3.21], [2.71, 8.7, 9.99]], "In": [[9.77, 0.98, 6.2], [7.67, 6.72, 8.96], [0.08, 6.58, 10.62], [4.5, 0.59, 5.55], [10.1, 9.42, 3.95], [3.2, 5.52, 10.45], [3.09, 1.2, 10.7], [6.67, 3.38, 5.25], [0.36, 1.48, 9.09]], "O": [[7.78, 8.56, 4.01], [1.7, 6.17, 1.09], [4.31, 4.14, 9.17], [6.43, 3.75, 1.42], [7.89, 2.68, 3.69], [3.9, 10.04, 10.53], [8.55, 6.62, 6.7], [7.33, 8.0, 0.03], [5.67, 10.09, 4.38], [7.07, 2.65, 9.23], [0.09, 5.09, 3.35], [7.88, 0.57, 5.07], [2.92, 4.8, 4.17], [9.31, 5.05, 0.76], [9.65, 2.61, 1.91], [5.88, 9.15, 1.79], [1.08, 0.53, 10.71], [4.15, 1.52, 8.47], [5.7, 2.0, 6.46], [9.23, 4.71, 8.62], [3.64, 4.32, 1.44], [6.3, 7.85, 5.98], [10.41, 0.96, 4.14], [9.79, 8.14, 1.36], [7.42, 6.5, 2.53], [5.63, 10.19, 7.08], [9.71, 7.23, 9.07], [0.76, 8.05, 6.99], [1.0, 8.54, 10.41], [4.37, 7.44, 3.74], [0.78, 10.07, 2.36], [0.82, 3.75, 0.65], [3.5, 6.65, 6.45], [1.74, 5.99, 8.99], [9.71, 2.21, 7.89], [2.12, 2.65, 9.24], [0.72, 0.27, 7.35], [9.37, 9.48, 6.05], [8.65, 10.35, 2.29], [1.63, 7.08, 3.91], [4.76, 2.78, 4.14], [9.39, 10.42, 9.93], [6.74, 5.34, 10.25], [4.93, 2.15, 0.18], [8.6, 4.88, 4.71], [7.98, 0.45, 7.8], [2.96, 8.89, 8.18], [8.05, 8.79, 8.12], [1.29, 2.91, 3.48], [0.52, 5.67, 5.97], [5.93, 0.88, 2.45], [3.47, 9.41, 5.83], [3.1, 3.52, 6.82], [2.99, 1.62, 2.0], [6.61, 10.44, 9.73], [7.83, 3.57, 7.04], [9.42, 2.75, 10.16], [3.92, 7.47, 10.74], [5.95, 5.35, 4.97], [3.59, 10.09, 2.88], [1.3, 9.76, 4.76], [2.65, 1.33, 5.05], [10.33, 3.12, 5.7], [5.66, 7.67, 8.74], [9.86, 7.33, 4.36]], "Si": [[5.22, 10.22, 2.83], [3.41, 3.01, 8.31], [10.01, 3.55, 0.66], [8.09, 10.14, 9.02], [8.59, 3.17, 8.64], [0.32, 6.32, 4.42]], "Sn": [[9.93, 3.19, 3.77], [4.64, 8.27, 7.13], [4.8, 2.7, 2.13], [9.46, 4.75, 6.58], [2.84, 8.61, 4.02], [6.09, 1.12, 8.22], [1.6, 0.87, 3.36], [5.5, 8.76, 10.5], [10.64, 9.83, 0.61], [7.86, 8.42, 1.93], [7.27, 9.62, 5.82], [7.58, 6.63, 4.69], [1.82, 4.55, 2.29]]}}, "density": {"method": "The volume that VASP's r²SCAN+rVV10 gave after the learned potential's quench.", "known_error": "It was 4% from the measured density (root mean square) in 45 oxide glasses and dense films.", "g_per_cm3": 5.84}, "thermal_conductivity": {"method": "Calculated by the harmonic theory of Allen and Feldman, in r²SCAN+rVV10 without spin, by our plane-wave PAW DFT code. That relaxed the cell's atoms again at its volume, to 0.003 eV/Å, and found its force constants by perturbation theory, at 500 eV and Γ. They were interpolated to 4×4×4 wavevectors, with the long-ranged forces of the Born charges. A mode's diffusivity sums its couplings to the others by the heat flux, and we gave that sum's delta function a Gaussian's standard deviation of 1.1 meV, which is four spacings of the lower half of the modes. The modes have Bose–Einstein statistics, and the structure is frozen at every temperature. Anharmonicity, the long free paths of sound waves, any electrons' heat and a film's interfaces are left out.", "known_error": "It usually reads low, and it failed its check on films. For about 55 bulk oxide glasses at room temperature, it gave a median 0.8 of the measured value, and 0.65 to 1.1 for eight in ten. About a quarter of those were measured as diffusivities, which we multiplied by our own heat capacities. For 19 oxide and nitride films the median was 0.8 too, but that range was 0.5 to 1.6, and it predicted the changes between one laboratory's films no better than assuming none. In–Zn and In–Ga–Zn oxides read 0.45 to 0.75, and no oxide of Hf or Zr could be checked. Other temperatures are nearly unchecked, and the cold values can be much lower still, as Si₃N₄'s was at 100 K.", "at_300_k_w_per_m_k": 0.744, "along_x_y_and_z_at_300_k_w_per_m_k": [0.773, 0.727, 0.733], "by_temperature_w_per_m_k": {"100 K": 0.401, "150 K": 0.536, "200 K": 0.631, "250 K": 0.697, "300 K": 0.744, "400 K": 0.803, "500 K": 0.835, "600 K": 0.855}}, "dielectric_response": {"method": "Perturbation theory in r²SCAN+rVV10 by our DFT code, on a shifted 2×2×2 mesh, with the ions' part from the harmonic modes at Γ. One soft mode can dominate that part in a cell.", "known_error": "These weren't themselves checked against measurements. In 356 oxide cells both constants were a median 2% above those of a method in VASP, whose static constant erred by about 25% against measured oxides. That one was 1.6 to 1.8 times too high for five of nine films with much La or Zr, and only 0.4 to 0.6 of the four highest measured constants, those of Nb₂O₅, SrTa₂O₆, LaLuO₃ and a bismuth borate.", "electronic_dielectric_constant": 3.85, "static_dielectric_constant": 13.4, "mean_born_charges_e": {"Ga": 2.99, "In": 3.37, "O": -2.01, "Si": 3.38, "Sn": 4.1}}, "run_times": ["r²SCAN+rVV10 relaxation, perturbation theory with a field and Allen–Feldman sums in our DFT code (102 atoms): 695 s on 16 vCPUs (AMD EPYC)."]}